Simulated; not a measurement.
{"formula": "BiCuIrO6", "space_group": "Pc", "property": "Mössbauer parameters", "of": {"nucleus": "193Ir"}, "method": {"name": "r²SCAN", "program": "dft", "known_error": "These runs use the DFT code's usual PAW data, as the ground state did."}, "notes": ["The hyperfine field rests on the calculated magnetic order, leaves out its orbital and dipolar parts, which can be as large, and isn't given as a value. It has hardly been tested at this nucleus, and may be several times off.", "Spin–orbit coupling is left out, which can move the gradients at and beside Bi and Ir. In our tests it moved some heavy elements' by next to nothing, and Bi's in Bi₂Se₃ by over half.", "The gradients are those of the magnetic state, whose order, uneven filling of the orbitals or slight distortion can give a site a gradient or an asymmetry that the structure's symmetry forbids.", "The gradient at Ir depends on how its open d shell is filled, which spin–orbit coupling, left out here, can change. In our tests on four salts of Fe with nearly degenerate d orbitals, the splittings were mostly 1.6 to 3 times too large.", "Where the asymmetry is near 1, the signs and Vzz's axis say little.", "The remaining notes are on the crystal's structure and ground state.", "The magnetic orders were compared without spin–orbit coupling, which is strong on Ir, and can change which is lowest.", "r²SCAN+U can choose the wrong magnetic order, or give one to a crystal that really has none.", "Where Cu is beyond divalent, the gap and the moments can be false: r²SCAN with a U gave both to LaCuO₃, whose films are paramagnetic metals (Wang et al., arXiv:2504.07369, 2025).", "With a U, an order of the d orbitals can distort a crystal far more than it really does."], "caution": "The crystal's structure or ground state is in some doubt; see the notes after the results.", "structure": {"cell": {"a": 4.689, "b": 4.681, "c": 10.601, "beta": 114.64}, "sites": [["Bi", "2a", 0, 0.234, 0], ["Cu", "2a", 0.333, 0.2557, 0.3317], ["Ir", "2a", 0.6607, 0.2663, 0.6679], ["O", "2a", 0.321, 0.0897, 0.5011], ["O", "2a", 0.3635, 0.4456, 0.1735], ["O", "2a", 0.6166, 0.0583, 0.8177], ["O", "2a", 0.6778, 0.4632, 0.5097], ["O", "2a", 0.9488, 0.0147, 0.1664], ["O", "2a", 0.9945, 0.4567, 0.8189]], "relaxed_in": "r²SCAN+U (U = 3 eV on Cu)", "starting_structure": "a calculated one from the Alexandria database"}, "values": {"sites": {"Ir": {"isomer_shift_mm_per_s": 0.14, "quadrupole_splitting_mm_per_s": -2.4, "Vzz_1e21_V_per_m2": -13.7, "asymmetry": 0.95, "Vzz_axis": "at 86° to its shortest bond (to O)", "contact_hyperfine_field_T": null}}}, "ground_state": {"method": "r²SCAN+U", "program": "dft", "energy_above_hull_meV_per_atom": 29, "magnetic_order": "antiferromagnetic"}, "notes_on_the_results": {"notes": ["The parameters are for atoms at rest. Velocities are for the γ ray of 73 keV. They are calculated without the U, on the structure and in the magnetic order that r²SCAN+U gave. The splitting has the sign of eQVzz, for the ground level's tabulated quadrupole moment Q of +751 mb (Stone, IAEA, INDC(NDS)-0833, 2021).", "At Ir the calculation gives a contact hyperfine field of size 60.9 T.", "By Löwdin's projections in the DFT code, Ir's d orbitals hold 6.69 electrons, and dxy + dx²−y² − (dxz + dyz)/2 − dz² is −0.06, with z along the axis of Vzz. These counts move charge from anions to cations, so they compare only between sites with like neighbours, and to about 0.03 electron. A positive imbalance makes Vzz more positive, but uneven p orbitals, which aren't counted, often outweigh it.", "The isomer shift is against Ir metal, from the density at the nucleus by a straight line that is fitted to the measured shifts of 7 sites. So few sites make the known error itself unsure, and five of them are complex ions, which we calculated in salts of our own choice.", "The remaining notes are on the crystal's structure and ground state.", "The crystal's relaxation began in space group P4_2nm with 18 atoms in the primitive cell, and didn't keep that symmetry.", "The electrons with a U may settle in several states, and this is the lowest that a search found in this cell.", "The crystal has moments on Ir, which has no U, and in our tests on such compounds so narrow a gap in r²SCAN+U was typically a seventh of HSE06's.", "We don't give the band gap with spin–orbit coupling, which is in doubt."]}, "run_times": {"this_property": ["r²SCAN single point with electric field gradients (36 atoms, 90 k-points, spin-polarised): 94 s on 16 vCPUs (Intel Xeon).", "r²SCAN single point, 3 runs (36 atoms, spin-polarised): from 37 s (24 k-points) to 2.9 min (90 k-points) on 16 vCPUs, summing to 5.0 min.", "Together these used 1.8 vCPU-hours."]}}